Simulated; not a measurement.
{"material": "amorphous Al₃₆La₃₃Hf₃₁ oxynitride with 26% N", "family": "amorphous high-κ oxides", "design": {"base": "Al", "second": "Hf", "second_percent": 31, "third": "La", "third_percent": 33, "fourth": null, "fourth_percent": 0, "nitrogen": 26}, "nominal_atomic_percent": {"Al": 14.61, "Hf": 12.58, "La": 13.39, "N": 15.45, "O": 43.97}, "method": "One cell of this glass, which learned potentials quenched from the melt and DFT then relaxed. One cell's values scatter about the glass's. Springs kept the hot anions from pairing. So fast a quench leaves more disorder than a real glass has, and the composition may really crystallise or unmix. VASP then calculated the cells in r²SCAN+rVV10 at one k-point, without spin. A cell counts as relaxed if no force is over 0.15 eV/Å. A learned potential proposes how the ions follow a strain or a field, and directions in which it slides are pinned. That can leave one cell's modulus a fifth too high. The moduli are Voigt's averages, an upper bound. Neighbours are counted within 1.32 times the cation's usual distance to its three nearest anions, and their means are over the cations. The mean bond length averages each kind of bond's median. The formation energy is from the elements' crystals and molecules, whose runs had their own cutoff and k-meshes, with no correction. The electrons' responses are plain r²SCAN's. The spectrum is of independent electrons on a finer mesh, with the empty bands raised by HSE06's shift. Tauc's line is fitted where α is 30,000 to 200,000 per cm, and no gap is given where it ends well below the cells' lowest transitions. The index is at 633 nm, from ε∞ in a finite field, with that spectrum's dispersion.", "check_against_measurements": {"summary": "Against measurements on dense films and bulk glasses of oxides and oxynitrides, this method's mean error, and its root-mean-square error in a change, were: density 1% low and 5% (45 cases); Young's modulus 18% low and 21% (29 cases); index 1% high and 3% (34 cases); dielectric constant κ 3% low and 37% (76 cases); Tauc gap 13% low and 23% (31 cases, and 1 with no value). Over amorphous materials of all sorts, they were 1% high and 2% for 50 bond lengths, and 1% high and 13% for 53 coordination numbers. No formation energy or thermal conductivity was compared.", "properties": {"density": {"bar": "met", "least_change_taken_as_resolved": "12%"}, "Young's modulus": {"bar": "missed, with an error in a change of 21% (23% among films), against a bar of 11% and 64% for predicting no change", "least_change_taken_as_resolved": "26%"}, "refractive index": {"bar": "missed, with an error in a change of 4.1% among films, against a bar of 3.5% and 19% for predicting no change", "least_change_taken_as_resolved": "7%"}, "dielectric constant κ": {"bar": "missed, with an error in a change of 37% (45% among films), against a bar of 15% and 90% for predicting no change", "least_change_taken_as_resolved": "57%"}, "Tauc gap": {"bar": "missed, with an error in a change of 23%, against a bar of 9% and 39% for predicting no change", "least_change_taken_as_resolved": "26%"}, "mean bond length": {"bar": "missed, with an error in a change of 2.7% among films, against a bar of 2% and 22% for predicting no change", "least_change_taken_as_resolved": "4%"}, "mean coordination number": {"bar": "missed, with an error in a change of 13% (15% among films), against a bar of 10% and 69% for predicting no change", "least_change_taken_as_resolved": "17%"}}}, "known_limit": "In the comparison with measurements, five of nine films with much La or Zr had a calculated κ of 1.6 to 1.8 times the measured one, though two of LaLuO₃ had a third too little. So a rise in κ that comes from adding either may not be real.", "atoms_in_the_cell": {"Al": 14, "Hf": 13, "La": 13, "N": 15, "O": 44}, "density_g_per_cm3": 6.613, "youngs_modulus_gpa": 117.669, "mean_coordination": 5.5, "mean_bond_length_angstrom": 2.191, "formation_energy_ev_per_atom": -3.016, "static_dielectric_constant": 19.848, "refractive_index": 2.122, "tauc_gap_ev": 4.166, "bulk_modulus_gpa": 104.469, "shear_modulus_gpa": 44.834, "electronic_dielectric_constant": 4.325, "hse06_gap_between_levels_at_gamma_ev": 4.057, "failures": [], "structure_from_the_learned_potential": {"cubic_cell_side_angstrom": 11.089, "positions_angstrom": {"Al": [[10.087, 8.922, 0.782], [3.364, 1.768, 1.467], [10.056, 9.94, 3.925], [2.626, 0.65, 8.623], [10.388, 4.013, 7.598], [8.909, 6.145, 6.875], [10.616, 6.174, 9.975], [1.711, 8.489, 10.557], [7.847, 8.754, 5.841], [3.718, 3.414, 7.077], [1.634, 10.923, 10.973], [1.074, 3.41, 5.134], [7.407, 0.452, 5.155], [5.137, 6.014, 3.617]], "Hf": [[1.375, 3.305, 9.996], [7.205, 5.137, 1.622], [0.492, 2.208, 2.695], [4.423, 3.421, 4.199], [7.381, 8.282, 2.353], [9.278, 3.232, 0.086], [5.046, 9.429, 8.215], [2.588, 6.12, 4.909], [4.606, 3.744, 10.028], [6.158, 1.381, 7.555], [5.683, 6.285, 7.335], [7.726, 4.487, 8.823], [5.051, 8.737, 5.163]], "La": [[3.492, 0.448, 5.321], [10.797, 0.679, 6.039], [8.5, 0.58, 1.942], [10.273, 6.529, 4.054], [5.955, 0.179, 10.825], [7.976, 3.62, 4.703], [2.476, 5.964, 8.246], [1.827, 5.331, 1.536], [4.877, 7.092, 11.017], [9.157, 0.495, 9.179], [1.984, 9.166, 2.633], [1.23, 9.059, 7.375], [8.033, 8.018, 9.656]], "N": [[6.087, 4.45, 3.547], [9.455, 8.918, 2.57], [2.46, 9.927, 9.553], [4.546, 6.708, 5.267], [2.792, 4.641, 10.446], [9.382, 6.004, 8.617], [9.384, 3.106, 8.959], [4.47, 4.744, 8.069], [7.331, 5.144, 6.796], [0.255, 4.023, 3.544], [4.852, 2.44, 5.985], [0.671, 9.548, 0.595], [6.454, 8.365, 7.022], [2.653, 4.197, 5.696], [6.963, 10.946, 8.656]], "O": [[10.511, 1.885, 0.995], [5.495, 7.181, 2.42], [6.527, 6.226, 9.203], [0.043, 2.85, 6.463], [8.7, 10.259, 5.183], [7.965, 1.616, 11.049], [10.379, 10.235, 7.73], [9.155, 7.611, 5.942], [1.828, 0.315, 7.051], [4.214, 7.532, 8.516], [0.931, 7.289, 9.497], [6.286, 2.849, 8.959], [4.354, 2.007, 0.037], [2.919, 2.545, 8.483], [9.962, 5.001, 6.034], [1.461, 6.922, 3.372], [4.401, 0.39, 8.236], [7.909, 1.61, 6.424], [3.72, 9.373, 6.57], [8.031, 4.757, 10.849], [7.452, 1.476, 3.782], [10.355, 0.594, 3.487], [5.47, 4.777, 0.431], [5.695, 9.054, 10.13], [0.467, 9.589, 4.758], [8.452, 3.595, 2.009], [1.442, 6.954, 6.267], [1.962, 2.873, 1.404], [3.868, 9.654, 3.858], [6.747, 10.066, 1.717], [6.917, 8.52, 4.343], [7.235, 7.175, 0.651], [0.753, 4.438, 8.485], [5.9, 10.85, 5.718], [2.643, 7.584, 0.706], [8.261, 6.259, 2.991], [9.951, 7.315, 0.052], [8.947, 9.911, 10.913], [2.575, 0.213, 1.352], [3.542, 5.159, 3.225], [1.522, 1.755, 4.462], [4.085, 1.892, 3.057], [11.024, 4.619, 10.989], [1.339, 1.232, 9.929]]}}, "structure_relaxed_by_dft": {"cubic_cell_side_angstrom": 11.08, "positions_angstrom": {"Al": [[10.082, 8.898, 0.767], [3.338, 1.798, 1.462], [10.061, 9.916, 3.939], [2.613, 0.656, 8.63], [10.373, 4.027, 7.619], [8.896, 6.132, 6.854], [10.63, 6.163, 9.943], [1.733, 8.509, 10.531], [7.84, 8.727, 5.825], [3.719, 3.402, 7.08], [1.596, 10.944, 10.975], [1.09, 3.404, 5.155], [7.409, 0.434, 5.147], [5.137, 6.012, 3.628]], "Hf": [[1.388, 3.322, 10.015], [7.192, 5.129, 1.612], [0.535, 2.209, 2.692], [4.418, 3.421, 4.204], [7.397, 8.256, 2.351], [9.283, 3.237, 0.102], [5.039, 9.432, 8.214], [2.57, 6.104, 4.878], [4.598, 3.717, 10.004], [6.146, 1.366, 7.534], [5.68, 6.279, 7.322], [7.72, 4.481, 8.83], [5.039, 8.74, 5.148]], "La": [[3.472, 0.438, 5.336], [10.767, 0.707, 6.029], [8.532, 0.572, 1.947], [10.271, 6.462, 4.042], [5.951, 0.164, 10.844], [7.977, 3.622, 4.7], [2.484, 5.952, 8.213], [1.833, 5.363, 1.513], [4.872, 7.052, 10.997], [9.133, 0.491, 9.17], [1.931, 9.18, 2.633], [1.211, 9.051, 7.335], [8.011, 8.023, 9.635]], "N": [[6.087, 4.444, 3.563], [9.471, 8.913, 2.56], [2.476, 9.969, 9.568], [4.522, 6.704, 5.27], [2.813, 4.675, 10.428], [9.386, 5.968, 8.588], [9.378, 3.094, 8.981], [4.482, 4.73, 8.07], [7.323, 5.129, 6.799], [0.299, 4.038, 3.552], [4.855, 2.424, 5.985], [0.665, 9.54, 0.572], [6.452, 8.354, 7.022], [2.668, 4.198, 5.708], [6.921, 10.899, 8.657]], "O": [[10.518, 1.889, 1.016], [5.513, 7.14, 2.403], [6.522, 6.211, 9.197], [0.059, 2.863, 6.49], [8.688, 10.232, 5.156], [7.968, 1.611, 11.052], [10.342, 10.222, 7.701], [9.15, 7.59, 5.918], [1.799, 0.329, 7.054], [4.213, 7.524, 8.5], [0.946, 7.305, 9.471], [6.285, 2.826, 8.942], [4.314, 1.968, 0.019], [2.934, 2.553, 8.51], [9.935, 4.979, 6.018], [1.436, 6.931, 3.347], [4.379, 0.395, 8.176], [7.918, 1.572, 6.437], [3.712, 9.362, 6.564], [8.036, 4.757, 10.843], [7.483, 1.477, 3.792], [10.387, 0.582, 3.494], [5.483, 4.732, 0.419], [5.651, 9.046, 10.144], [0.484, 9.601, 4.787], [8.45, 3.598, 2.019], [1.426, 6.942, 6.234], [1.96, 2.927, 1.361], [3.83, 9.643, 3.854], [6.768, 10.053, 1.728], [6.901, 8.482, 4.334], [7.238, 7.171, 0.637], [0.734, 4.469, 8.518], [5.903, 10.819, 5.709], [2.655, 7.6, 0.694], [8.254, 6.255, 2.989], [9.945, 7.304, 0.021], [8.94, 9.9, 10.899], [2.429, 0.303, 1.421], [3.545, 5.147, 3.217], [1.546, 1.761, 4.472], [4.091, 1.911, 3.033], [11.021, 4.633, 10.999], [1.306, 1.249, 9.915]]}}, "run_times": ["melt and quench on the learned potential PET-MAD-S 1.6 (with VASP's single points, to correct its pressure), 6 runs (96 to 101 atoms): 7,631 to 8,719 s each on 4 vCPUs (AMD EPYC).", "r²SCAN+rVV10 relaxation in VASP, 6 runs (96 to 101 atoms): 594 to 1,578 s each on 16 vCPUs (AMD EPYC, Intel Xeon).", "r²SCAN response to a field in VASP, 4 runs (96 to 99 atoms): 1,276 to 2,830 s each on 16 vCPUs (AMD EPYC, Intel Xeon).", "r²SCAN+rVV10 force constants in VASP, 4 runs (96 to 99 atoms): 608 to 2,273 s each on 16 vCPUs (AMD EPYC, Intel Xeon).", "r²SCAN+rVV10 elastic constants in VASP, 6 runs (96 to 101 atoms): 1,323 to 3,138 s each on 16 vCPUs (AMD EPYC, Intel Xeon).", "HSE06 levels in VASP, 4 runs (96 to 99 atoms): 352 to 442 s each on 16 vCPUs (AMD EPYC).", "r²SCAN optical spectrum in VASP, 4 runs (96 to 99 atoms): 651 to 1,446 s each on 16 vCPUs (AMD EPYC, Intel Xeon)."]}